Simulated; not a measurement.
{"material": "GaN with Sc on 33.3% of the cation sites, with the dopants in quasi-random arrangement 4, stress-free", "series": ["GaN with 16 Sc on cation sites, in a cell of 48 formula units, stress-free: the dopants' arrangement changes", "GaN with n Sc on cation sites, in a cell of 48 formula units, with the dopants in quasi-random arrangement 4, stress-free: the number n changes"], "method": "Plane-wave PAW DFT in our DFT code, with static nuclei, in a neutral periodic cell of 48 formula units, Ga32Sc16N48. Structures were searched with the learned potential PET-MAD, which also proposed the steps, and relaxed on r²SCAN+rVV10's forces at the k-point (¼, ¼, ¼). Values in r²SCAN, PBEsol and LDA are each relaxed again in that functional, on its own lattice, and HSE06's are single points on the r²SCAN+rVV10 structures. Energies, gaps and charges are taken on four k-points that include Γ, after a search for lower electronic states, which also tries spin in the main method, and in the others if the gap is narrow. A gap is between the last filled and the first empty level there, a defect's included. The smooth cutoff is centred at 570 eV, or 510 eV in HSE06. The cell's size and c/a are free, and it keeps its hexagonal shape. The cations are in one fixed quasi-random arrangement. Coordinations are Hoppe's effective ones, with their weighted bond lengths. The dopants' and vacancies' sites aren't searched again in the reversed state, so it can differ in energy. Uniform reversal is a climbing elastic band on which the columns of atoms along c are held in step. The atoms are otherwise free. A barrier is its top over the starting state. That top wasn't tested for a second unstable direction, so a lower way may lie beside it. The polarisation is half the charge that a reversal moves along c, by Berry phases. Those phases, and the images' and the reversed state's energies, are at (¼, ¼, ¼). The steepest slope is the field along c at which the band's own path would run downhill throughout. Nothing is relaxed in a field, so it only estimates the intrinsic coercive field. Real films switch by nuclei and moving walls, at lower fields. The free path holds no atoms, and its barrier depends on the cell's size. It was searched with PET-MAD, on which its way between the saddles rests. The other methods have only the saddle that is highest in the main one.", "known_errors": ["The checks against measurements give mean differences, for r²SCAN+rVV10 unless another method is named. Our marks were set beforehand. A value's is in brackets, and changes between compositions or stresses have to be within 50% of their size, with 80% going the right way.", "The polarisation, against the remanent one of AlScN, AlBN, AlYN, AlGdN, GaScN and ZnMgO films: 7% off on 15 values (mark 10%); the changes are 37% off; 6 of 6 go the right way. This met our marks.", "The steepest slope of a uniform reversal's energy against its polarisation, in stress-free cells, against alloy films' coercive fields: 4.0 times as large on 9 values (mark 50%). This missed our marks. In clamped AlScN it's 6 times. Films switch by nuclei and moving walls.", "That slope's relative changes, against those of coercive fields: the changes are 39% off; 12 of 14 go the right way. This met our marks.", "Barriers have no measured values. Other dopants weren't checked, nor the effects of vacancies.", "VASP's r²SCAN+rVV10 differs by 1% on 6 barriers (of 228 meV per formula unit on average).", "In undoped crystals, on 24 barriers (of 409 meV per formula unit on average), the differences from the RPA are 3% for r²SCAN+rVV10, 4% for r²SCAN, 8% for PBEsol, 4% for LDA and 2% for HSE06.", "The free path is searched twice, the second time harder, and the lower sound one is kept. ", "Our DFT code warns that the Berry phases' mesh is coarse, but 2×2×4 k-points changed 7 polarisations by 0.2% at most.", "Another quasi-random arrangement of the dopants changed 12 uniform barriers by 4% on average, and 19 meV per formula unit at most."], "starting_state": {"r²SCAN+rVV10": {"a_A": 3.301, "c_A": 5.185, "c_over_a": 1.571, "mean_u": 0.3869, "least_and_most_buckling_of_a_column_A": [0.46, 0.65], "volume_per_cation_site_A3": 24.46, "by_element": {"Ga": {"coordination": 4.0, "bond_A": 1.96, "bader_charge_e": 1.64}, "Sc": {"coordination": 4.0, "bond_A": 2.076, "bader_charge_e": 1.89}, "N": {"coordination": 3.9, "bond_A": 1.991, "bader_charge_e": -1.73}}}, "gap_eV": {"r²SCAN+rVV10": 2.93, "HSE06": 3.75}}, "uniform_reversal": {"by the layered hexagonal structure": {"motion": "Each buckled layer flattens, and buckles the other way.", "barrier_meV_per_formula_unit": {"r²SCAN+rVV10": 201.0, "r²SCAN": 212.5, "PBEsol": 183.0, "LDA": 182.7, "HSE06": 209.8}, "polarisation_uC_per_cm2": {"r²SCAN+rVV10": 115.4, "r²SCAN": 115.7, "PBEsol": 115.7, "LDA": 117.4}, "steepest_slope_as_a_field_there_and_back_MV_per_cm": {"r²SCAN+rVV10": [20.1, 20.9], "r²SCAN": [21.0, 21.5], "PBEsol": [18.3, 18.7], "LDA": [18.5, 19.2]}, "reversed_state's_energy_meV_per_formula_unit": {"r²SCAN+rVV10": -5.7, "r²SCAN": -5.4, "PBEsol": -4.5, "LDA": -5.2}, "r²SCAN+rVV10": {"anions'_mean_travel_against_the_cations_A": 1.167, "effective_charge_of_an_anion_over_that_travel_e": -3.02, "images": {"charge_switched_uC_per_cm2": [0.0, 6.7, 16.1, 29.1, 48.2, 77.0, 115.1, 152.0, 181.4, 201.0, 214.2, 223.9, 230.9], "energy_meV_per_formula_unit": [0.0, 8.7, 34.2, 74.0, 124.3, 176.0, 200.4, 177.4, 124.9, 71.8, 29.9, 3.1, -5.7], "largest_force_left_eV_per_A": 0.04}}, "top": {"r²SCAN+rVV10": {"a_A": 3.45, "c_A": 4.546, "c_over_a": 1.317, "mean_u": 0.4993, "least_and_most_buckling_of_a_column_A": [0.0, 0.01], "volume_per_cation_site_A3": 23.43, "by_element": {"Ga": {"coordination": 4.0, "bond_A": 1.998, "bader_charge_e": 1.67}, "Sc": {"coordination": 4.7, "bond_A": 2.123, "bader_charge_e": 1.9}, "N": {"coordination": 4.2, "bond_A": 2.037, "bader_charge_e": -1.75}}}, "gap_eV": {"r²SCAN+rVV10": 2.08, "HSE06": 2.84}}}}, "lowest_free_path_found": {"search": "PET-MAD relaxed 10 paths, towards 1 reversed state. The one that was kept, by its r²SCAN+rVV10 top, began as the route by the layered hexagonal structure, taken by single columns. It has 19 high summits in PET-MAD, of which r²SCAN+rVV10 refined 1.", "barrier_meV_per_formula_unit": {"r²SCAN+rVV10": 80.9, "r²SCAN": 76.2, "PBEsol": 76.1, "LDA": 81.3, "HSE06": 73.5}, "r²SCAN+rVV10": {"barrier_eV_per_cell": 3.88, "barrier_over_the_lowest_uniform_one": 0.4, "columns_at_the_top": {"under a fifth of the way": 14, "on their way": 1, "over four fifths of the way": 9}}, "top": {"r²SCAN+rVV10": {"a_A": 3.312, "c_A": 5.247, "c_over_a": 1.584, "mean_u": 0.4789, "least_and_most_buckling_of_a_column_A": [-0.68, 0.68], "volume_per_cation_site_A3": 24.92, "by_element": {"Ga": {"coordination": 3.9, "bond_A": 1.952, "bader_charge_e": 1.65}, "Sc": {"coordination": 4.0, "bond_A": 2.081, "bader_charge_e": 1.9}, "N": {"coordination": 3.8, "bond_A": 1.987, "bader_charge_e": -1.73}}}, "gap_eV": {"r²SCAN+rVV10": 2.6, "HSE06": 3.4}}}, "changes": {"from": "GaN with Sc on 33.3% of the cation sites, stress-free", "the barrier to uniform reversal by the layered hexagonal structure, in meV per formula unit": {"r²SCAN+rVV10": 1.3, "r²SCAN": 1.1, "PBEsol": 1.5, "LDA": 1.9, "HSE06": 0.8, "methods_agree_on_the_sign": "too close to tell"}, "the barrier on the lowest free path found, in meV per formula unit": {"r²SCAN+rVV10": -7.2, "r²SCAN": -7.3, "PBEsol": -6.0, "LDA": -5.8, "HSE06": -7.4, "methods_agree_on_the_sign": "yes"}, "the polarisation that reverses by the layered hexagonal structure, in μC/cm²": {"r²SCAN+rVV10": -1.1, "r²SCAN": -0.9, "PBEsol": -1.1, "LDA": -1.3, "methods_agree_on_the_sign": "yes"}}, "r²SCAN+rVV10_structure_at_the_top_by_the_layered_hexagonal_structure": {"cell_A": [[10.351, 0.0, 0.0], [0.0, 11.952, 0.0], [0.0, 0.0, 9.091]], "fractional_positions": {"Ga": "0.9964 0.9947 0.9684; 0.0062 0.1675 0.2238; 0.1620 0.4202 0.2205; 0.0014 0.9980 0.4731; 0.0009 0.1643 0.7198; 0.1651 0.4179 0.7234; 0.0007 0.5086 0.9679; 0.1602 0.7525 0.9673; 0.0063 0.6647 0.2241; 0.1641 0.9184 0.2226; 0.0048 0.5030 0.4757; 0.1634 0.7526 0.4737; 0.9976 0.6691 0.7181; 0.1597 0.9177 0.7182; 0.3260 0.1632 0.2197; 0.3312 0.9961 0.4749; 0.4964 0.2480 0.4726; 0.3306 0.1652 0.7220; 0.4938 0.4161 0.7258; 0.5018 0.7529 0.9739; 0.3233 0.6704 0.2226; 0.3287 0.5031 0.4730; 0.4978 0.7482 0.4682; 0.5040 0.9140 0.7214; 0.6711 0.9950 0.9755; 0.8432 0.4189 0.2213; 0.8388 0.2517 0.4730; 0.8422 0.4190 0.7241; 0.8358 0.7502 0.9750; 0.8385 0.7474 0.4677; 0.6698 0.6706 0.7209; 0.8352 0.9110 0.7194", "Sc": "0.1619 0.2509 0.9692; 0.1674 0.2511 0.4738; 0.3273 0.9939 0.9633; 0.4960 0.2458 0.9711; 0.4925 0.4157 0.2259; 0.3267 0.5080 0.9730; 0.4935 0.9146 0.2229; 0.3322 0.6730 0.7167; 0.8425 0.2502 0.9726; 0.6696 0.1674 0.2261; 0.6683 0.9941 0.4749; 0.6698 0.1669 0.7202; 0.6704 0.5019 0.9684; 0.6689 0.6661 0.2239; 0.8445 0.9145 0.2225; 0.6706 0.4957 0.4791", "N": "0.0104 0.0070 0.2240; 0.1675 0.2542 0.2229; 0.9938 0.1608 0.4732; 0.1674 0.4250 0.4757; 0.9960 0.0002 0.7174; 0.1650 0.2499 0.7199; 0.0022 0.1523 0.9697; 0.1550 0.4237 0.9677; 0.0028 0.5023 0.2247; 0.1636 0.7543 0.2273; 0.0008 0.6663 0.4721; 0.1662 0.9178 0.4745; 0.0031 0.5051 0.7185; 0.1551 0.7560 0.7136; 0.0004 0.6696 0.9698; 0.1521 0.9105 0.9663; 0.3218 0.0024 0.2183; 0.4879 0.2419 0.2192; 0.3398 0.1586 0.4763; 0.4889 0.4131 0.4706; 0.3334 0.9962 0.7199; 0.4928 0.2526 0.7233; 0.3273 0.1626 0.9651; 0.4968 0.4179 0.9796; 0.3192 0.5077 0.2202; 0.4878 0.7420 0.2222; 0.3314 0.6675 0.4722; 0.4906 0.9108 0.4703; 0.3318 0.4974 0.7242; 0.5099 0.7529 0.7193; 0.3300 0.6828 0.9669; 0.5092 0.9148 0.9729; 0.6698 0.9963 0.2327; 0.8475 0.2557 0.2203; 0.6686 0.1751 0.4731; 0.8474 0.4132 0.4783; 0.6700 0.9919 0.7160; 0.8434 0.2546 0.7244; 0.6711 0.1573 0.9723; 0.8459 0.4242 0.9667; 0.6760 0.4922 0.2243; 0.8467 0.7428 0.2199; 0.6685 0.6723 0.4704; 0.8444 0.9088 0.4710; 0.6652 0.5000 0.7212; 0.8343 0.7479 0.7224; 0.6677 0.6754 0.9734; 0.8337 0.9138 0.9704"}}, "run_times": ["one route's r²SCAN+rVV10 relaxations and elastic bands in our DFT code, with starts and steps from PET-MAD (96 atoms): 602 s on 8 vCPUs (AMD EPYC).", "a search for paths with PET-MAD, and its r²SCAN+rVV10 saddles in our DFT code (96 atoms): 1,799 s on 16 vCPUs (AMD EPYC).", "a search for paths with PET-MAD, and its r²SCAN+rVV10 saddles in our DFT code (96 atoms): 16,920 s on 8 vCPUs (Intel Xeon).", "r²SCAN+rVV10 single points in our DFT code, with a search for lower electronic states and Bader charges (96 atoms): 2,607 s on 8 vCPUs (Intel Xeon).", "the phases, bands and saddle relaxed again in r²SCAN, in our DFT code, with steps from PET-MAD (96 atoms): 2,644 s on 8 vCPUs (Intel Xeon).", "r²SCAN single points in our DFT code, with a search for lower electronic states (96 atoms): 577 s on 8 vCPUs (Intel Xeon).", "the phases, bands and saddle relaxed again in PBEsol, in our DFT code, with steps from PET-MAD (96 atoms): 877 s on 8 vCPUs (Intel Xeon).", "PBEsol single points in our DFT code, with a search for lower electronic states (96 atoms): 462 s on 8 vCPUs (Intel Xeon).", "the phases, bands and saddle relaxed again in LDA, in our DFT code, with steps from PET-MAD (96 atoms): 1,618 s on 8 vCPUs (Intel Xeon).", "LDA single points in our DFT code, with a search for lower electronic states (96 atoms): 152 s on 8 vCPUs (Intel Xeon).", "HSE06 single points in our DFT code, with a search for lower electronic states (96 atoms): 1,360 s on 16 vCPUs (AMD EPYC).", "r²SCAN+rVV10 single points in our DFT code, with a search for lower electronic states and Berry phases (96 atoms): 962 s on 16 vCPUs (Intel Xeon).", "r²SCAN single points in our DFT code, with a search for lower electronic states and Berry phases (96 atoms): 1,172 s on 8 vCPUs (Intel Xeon).", "PBEsol single points in our DFT code, with a search for lower electronic states and Berry phases (96 atoms): 252 s on 8 vCPUs (Intel Xeon).", "LDA single points in our DFT code, with a search for lower electronic states and Berry phases (96 atoms): 235 s on 8 vCPUs (Intel Xeon)."]}